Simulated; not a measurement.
{"formula": "ScAu2", "space_group": "I4/mmm", "property": "relaxed structure and ground state", "method": {"name": "r²SCAN", "program": "ABINIT 10.8.3", "in_general": "The crystal is relaxed with density functional theory in ABINIT, a plane-wave PAW code, using r²SCAN, a meta-GGA functional, with spin. DFT starts from a learned potential's guess (PET-MAD or PET-OMat) where that lies near the starting structure, and from the starting structure too where the guess goes far. A few collinear magnetic orders are tried wherever a moment survives, and the relaxation keeps the starting symmetry unless such an order lowers it. All this is at 0 K, for perfectly ordered crystals, without zero-point energy, spin–orbit coupling, a Hubbard U or long-range dispersion forces. ABINIT's PAW files are the JTH set, which was made with PBE."}, "structure": {"cell": {"a": 3.543, "c": 8.766}, "sites": [["Sc", "2a", 0, 0, 0], ["Au", "4e", 0, 0, 0.3369]], "relaxed_in": "r²SCAN", "starting_structure": "a calculated one from the Materials Project", "before_relaxation": {"space_group": "I4/mmm", "cell": {"a": 3.544, "c": 8.777}, "sites": [["Sc", "2a", 0, 0, 0], ["Au", "4e", 0, 0, 0.3369]]}}, "values": {"volume_Å3_per_atom": 18.34, "density_g_per_cm3": 13.25, "formation_energy_eV_per_atom": -0.878, "band_gap_eV": 0.0, "magnetic_order": "none"}, "notes_on_the_results": {"notes": ["Relaxed ScAu₂: space group I4/mmm, 3 atoms in the primitive cell, 18.34 Å³ per atom, 13.25 g/cm³", "Neighbours: Sc has 10 Au (8 at 2.88 and 2 at 2.95 Å) and 4 Sc at 3.54 Å. Au has 5 Au (1 at 2.86 and 4 at 2.93 Å) and 5 Sc (4 at 2.88 and 1 at 2.95 Å).", "Formation energy: −0.878 eV per atom, from hcp Sc (space group P6_3/mmc, ferromagnetic in r²SCAN, unlike the real metal; the moments lower it by about 40 meV per atom) and fcc Au (space group Fm-3m).", "Magnetism: no moments. No lower state came from starting with parallel spins.", "Band gap (r²SCAN): none, so it is a metal. The density of states at the Fermi level, averaged over about 0.1 eV, is 0.34 per eV per atom."]}, "run_times": {"this_calculation": ["ABINIT, r²SCAN single point, 3 runs (3 atoms, light settings): from 51 s (512 k-points) to 91 s (512 k-points, spin-polarised) on 16 vCPUs, summing to 3.4 min.", "The learned potential PET-OMat, finite-difference Hessian to precondition DFT's relaxation, 2 runs (3 atoms): 8 s each on 4 vCPUs.", "ABINIT, r²SCAN relaxation, 2 runs (3 atoms, 2 steps): 91 s (400 k-points) and 3.2 min (1,944 k-points) on 16 vCPUs.", "ABINIT, r²SCAN single point with band energies (3 atoms, 864 k-points, bands at 184 k-points): 1.8 min on 16 vCPUs (Intel Xeon).", "Together these used 2.6 vCPU-hours."]}}